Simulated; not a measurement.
{"formula": "BeS", "space_group": "P-3m1", "property": "relaxed structure and formation energy", "method": {"name": "r²SCAN+rVV10", "program": "dft", "known_error": "On layered crystals in our tests, it missed measured formation enthalpies by 0.08 eV per atom and volumes by 1.9% on average. Its competing phases and elements may have used any of our builds. Put on one zero, their energies agreed within 0.13 meV per atom in nine of ten, but about one magnetic run in fifty ended in another state."}, "notes": ["A learned potential took the relaxation's first steps, and DFT finished it. No distortion of lower symmetry was looked for, except any that an order of spins or orbitals brings, so the crystal may be unstable against one.", "The hull is built from a list of measured and predicted phases of these elements, in the same method. Most of those were relaxed by a learned potential and then loosely by DFT, which in a few left the potential's cell as it was.", "The formation energy is relative to hcp Be and orthorhombic S₈.", "The list of phases keeps few compounds that are far from stable, so others may well be bound, and the lowest mixture would then be lower.", "The gap in r²SCAN+rVV10 is typically 20 to 30% too narrow, by our tests."], "structure": {"cell": {"a": 3.466, "c": 6.074}, "sites": [["Be", "2d", "1/3", "2/3", 0.1332], ["S", "2d", "1/3", "2/3", 0.7707]], "relaxed_in": "r²SCAN+rVV10", "before_relaxation": {"source": "a calculated one from the Alexandria database", "space_group": "C2/m", "cell": {"a": 6.014, "b": 3.472, "c": 6.919, "beta": 92.69}, "sites": [["Be", "4i", 0.1606, 0, 0.3852], ["S", "4i", 0.1775, 0, 0.7028]]}}, "values": {"formation_energy_eV_per_atom": -1.101, "energy_above_hull_meV_per_atom": 137, "cohesive_energy_eV_per_atom": 4.58, "band_gap_eV": 3.99, "gap_is_direct": false, "least_direct_gap_eV": 5.15, "density_g_per_cm3": 2.16, "volume_Å3_per_atom": 15.8, "magnetic_order": "none", "dimensions_of_bonding": 2, "is_polar": false, "nearest_neighbours_Å": {"Be–S": 2.08}, "neighbours": {"Be": "4 S (3 at 2.08 and 1 at 2.20 Å) [BeS₄ tetrahedron, angles 106 to 112°]", "S": "4 Be (3 at 2.08 and 1 at 2.20 Å)"}, "shortest_distances_of_other_pairs_Å": {"Be–Be": 2.57}, "lowest_mixture_of_other_formulas": [{"formula": "Be", "share_of_atoms": 0.5}, {"formula": "S", "share_of_atoms": 0.5}], "energy_above_that_mixture_meV_per_atom": -1101}, "measured": ["Measured on BeS (F-43m): band gap 5.5 eV.", "Measured on BeS (F-43m): cohesive energy 199.7 kcal/mol.", "Measured on BeS (F-43m): cohesive energy 824 kJ/mol (heats of formation).", "Measured on BeS (F-43m): density 2.4 g/cm³ (298 K).", "Measured on BeS (cubic, F-43m): density 2.36 g/cm³ (298 K).", "Measured on BeS (ZnS type, F-43m): density 2.36 g/cm³.", "Measured on BeS (F-43m): formation enthalpy -234 kJ/mol (298 K).", "Measured on BeS (F-43m): formation enthalpy -55.8 kcal/mol (298 K).", "Measured on BeS (sphalerite, F-43m): formation enthalpy -56.1 kcal/mol (powder)."], "notes_on_the_results": {"notes": ["The crystal's relaxation began in space group C2/m with 4 atoms in the primitive cell, and ended within 0.03 Å of the higher symmetry of space group P-3m1.", "Through its 4 S, Be shares edges with 3 Be, and corners with 6 Be (Be–S–Be 112°).", "The strongest bonds, judged by their lengths, form layers, and the shortest contact between those is S–S at 3.85 Å.", "The crystal lies 137 meV per atom above another structure of this formula, a measured one (COD 9008836) in space group F-43m. That structure has a formation energy of −1.237 eV per atom and 14.4 Å³ per atom, and is listed with 2 atoms in its primitive cell. On its own mesh of k-points, that structure's gap is 3.6 eV in r²SCAN+rVV10.", "No moments survive from a start with parallel spins.", "The band gap is indirect, from a point near k = (0.07, 0.07, 0) to a point near k = (0.49, 0, 0.37). The least direct gap lies at a point near k = (0.32, 0, 0.1). Here k is in the reciprocal axes of the conventional cell."]}, "run_times": {"relaxation_and_ground_state": ["The learned potential PET-MAD, first guess at the structure, which DFT may not use (4 atoms): 11 s on 4 vCPUs (AMD EPYC).", "r²SCAN+rVV10 single point (4 atoms, 120 k-points, spin-polarised): 7 s on 4 vCPUs (AMD EPYC).", "r²SCAN+rVV10 relaxation, 2 runs (4 atoms): 8 s (147 k-points, 3 steps) and 12 s (120 k-points, 9 steps) on 4 vCPUs (AMD EPYC).", "r²SCAN+rVV10 relaxation (4 atoms, 576 k-points, 3 steps): 6 s on 16 vCPUs (AMD EPYC).", "r²SCAN+rVV10 single point with band energies, 3 runs (4 atoms, 147 k-points): from 7 s (bands at 67 k-points) to 8 s (bands at 244 k-points) on 4 vCPUs (AMD EPYC), summing to 22 s.", "Together these used 5.6 vCPU-minutes."]}}